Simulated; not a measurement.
{"formula": "Ba5Y8Mn4O21", "space_group": "I4/m", "property": "relaxed structure and formation energy", "method": {"name": "r²SCAN+U (U = 1.7 eV on Mn)", "program": "dft", "known_error": "On oxides and halides with a U in our tests, it missed measured formation enthalpies by 0.03 eV per atom and volumes by 1% on average. Its competing phases and elements may have used any of our builds. Put on one zero, their energies agreed within 0.13 meV per atom in nine of ten, but about one magnetic run in fifty ended in another state."}, "notes": ["A learned potential took the relaxation's first steps, and DFT finished it. No distortion of lower symmetry was looked for, except any that an order of spins or orbitals brings, so the crystal may be unstable against one.", "The hull is built from a list of measured and predicted phases of these elements, in the same method. Most of those were relaxed by a learned potential and then loosely by DFT, which in a few left the potential's cell as it was.", "The energies of the metals with a U, and of O₂, F₂ and Cl₂, each have a shift that is fitted to measured formation enthalpies.", "A label such as Ba1 counts that element's sites, in the structure's order.", "The formation energy is relative to bcc Ba, hcp Y (ferromagnetic in r²SCAN, unlike the real metal; the moments lower that metal by about 40 meV per Y atom), Mn's fitted energy and O₂'s fitted energy.", "Our list of phases has no other structure of this formula, so none was compared.", "Its gap is called direct or indirect in the zone of the magnetic cell, which is twice as large as the crystal's primitive cell and folds its bands.", "In our tests on oxides of divalent Mn or Ni, the gap in r²SCAN with a U was mostly too narrow, by up to 1.8 eV.", "r²SCAN+U can choose the wrong magnetic order, or give one to a crystal that really has none."], "caution": "Some of these results are doubtful; see the notes after them.", "values": {"formation_energy_eV_per_atom": -3.28, "energy_above_hull_meV_per_atom": 0, "band_gap_eV": 2.39, "gap_is_direct": true, "least_direct_gap_eV": 2.39, "density_g_per_cm3": 5.86, "volume_Å3_per_atom": 14.57, "magnetic_order": "antiferromagnetic", "kind_of_order_is_decided_in_this_method": true, "net_moment_μB_per_formula_unit": 0.0, "dimensions_of_bonding": 3, "is_polar": false, "nearest_neighbours_Å": {"Mn–O": 2.03, "Y–O": 2.26, "Ba–O": 2.64}, "neighbours": {"Ba1": "10 O (2 at 2.88 and 8 at 2.94 Å)", "Ba2": "10 O at 2.64 to 3.25 Å", "Y1": "7 O at 2.26 to 2.52 Å and 2 Mn at 2.91 and 3.09 Å", "Y2": "7 O at 2.29 to 2.44 Å", "Mn": "5 O (1 at 2.03, 2 at 2.09 and 2 at 2.14 Å) and 2 Y at 2.91 and 3.09 Å [MnO₅ square pyramid]", "O1": "4 Y at 2.32 Å and 2 Ba at 2.88 Å", "O2": "1 Mn at 2.03 Å, 1 Y at 2.52 Å and 4 Ba (1 at 2.64, 1 at 2.77 and 2 at 2.88 Å)", "O3 and O4": "1 Mn at 2.09 to 2.14 Å, 3 Y at 2.26 to 2.44 Å and 2 Ba at 2.92 to 3.25 Å"}, "shortest_distances_of_other_pairs_Å": {"Y–Y": 3.28, "Ba–Mn": 3.3, "Ba–Y": 3.49, "Ba–Ba": 3.97}, "lowest_mixture_of_other_formulas": [{"formula": "BaY2O4", "space_group": "Pnma", "share_of_atoms": 0.553, "formation_energy_eV_per_atom": -3.67, "structure_is_from": "the Materials Project"}, {"formula": "BaMn2O3", "space_group": "Immm", "share_of_atoms": 0.316, "formation_energy_eV_per_atom": -2.311, "structure_is_from": "the Materials Project"}, {"formula": "Y2O3", "space_group": "Ia-3", "share_of_atoms": 0.132, "formation_energy_eV_per_atom": -3.96, "structure_is_from": "the Materials Project"}], "energy_above_that_mixture_meV_per_atom": -1}, "structure": {"cell": {"a": 13.876, "c": 5.751}, "sites": [["Ba", "2a", 0, 0, 0], ["Ba", "8h", 0.139, 0.4657, 0], ["Y", "8h", 0.1696, 0.7519, 0], ["Y", "8h", 0.3582, 0.5889, 0], ["Mn", "8h", 0.0402, 0.2492, 0], ["O", "2b", 0, 0, 0.5], ["O", "8h", 0.038, 0.6269, 0], ["O", "16i", 0.0485, 0.8222, 0.2511], ["O", "16i", 0.1489, 0.2574, 0.2507]], "relaxed_in": "r²SCAN+U (U = 1.7 eV on Mn)", "before_relaxation": {"source": "a calculated one from the Materials Project", "space_group": "I4/m", "cell": {"a": 14.045, "c": 5.814}, "sites": [["Ba", "2a", 0, 0, 0], ["Ba", "8h", 0.1392, 0.4663, 0], ["Y", "8h", 0.1698, 0.7513, 0], ["Y", "8h", 0.3593, 0.5897, 0], ["Mn", "8h", 0.0403, 0.2481, 0], ["O", "2b", 0, 0, 0.5], ["O", "8h", 0.0384, 0.6273, 0], ["O", "16i", 0.048, 0.8226, 0.2511], ["O", "16i", 0.1495, 0.2561, 0.2509]]}}, "notes_on_the_results": {"notes": ["Through its 10 O, Ba1 shares faces with 8 Y, edges with 4 Y and 4 Mn, and corners with 10 Ba. Through its 10 O, Ba2 shares faces with 4 Ba, 4 Y and 3 Mn, edges with 1 Ba and 2 Y, and corners with 4 Ba, 5 Y and 1 Mn. Through its 7 O, Y1 shares faces with 3 Ba and 1 Mn, edges with 2 Ba, 5 Y and 1 Mn, and corners with 3 Ba, 2 Y and 2 Mn. Through its 7 O, Y2 shares faces with 3 Ba and 2 Y, edges with 1 Ba, 3 Y and 2 Mn, and corners with 2 Ba, 3 Y and 2 Mn. Through its 5 O, Mn shares faces with 3 Ba and 1 Y, edges with 1 Ba and 3 Y, and corners with 1 Ba and 4 Y.", "The relaxed crystal is itself among the listed phases, one from the Materials Project, and the Materials Project or the COD lists a sample in its space group.", "In rougher runs, whose k-points may differ, another magnetic order lies only 2.0 meV per Mn above the one that is given, and has a gap in r²SCAN+U that is about 0.3 eV narrower.", "Occupations of the d shells' natural orbitals, out of 1 for each spin, with U = 1.7 eV on Mn: Mn, majority 0.99 × 3, 0.98, 0.96 and minority 0.12, 0.10, 0.06 × 2, 0.04."]}, "run_times": {"relaxation_and_ground_state": ["The learned potential PET-OMat, first guess at the structure, which DFT may not use (38 atoms): 6 s on 4 vCPUs (AMD EPYC).", "r²SCAN+U single point, 15 runs (spin-polarised): from 13 s (38 atoms, 24 k-points, light settings) to 2.3 min (76 atoms, 48 k-points) on 16 vCPUs (AMD EPYC), summing to 9.1 min.", "r²SCAN+U relaxation (38 atoms, 24 k-points, spin-polarised, 6 steps): 29 s on 16 vCPUs (AMD EPYC).", "r²SCAN+U single point with band energies, 2 runs (76 atoms, 48 k-points, spin-polarised): 3.7 min (bands at 38 k-points) and 4.8 min (bands at 52 k-points) on 16 vCPUs (AMD EPYC).", "Together these used 4.8 vCPU-hours."]}}